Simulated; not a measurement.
{"formula": "In4Te3", "space_group": "Pnnm", "property": "lattice thermal conductivity", "of": {"temperature_K": 600}, "method": {"name": "the phonons' Boltzmann equation with three-phonon, four-phonon and isotope scattering, and wave-like tunnelling between branches, on forces from r²SCAN+rVV10", "program": "The DFT code, phono3py 4.13 and FourPhonon 1.3, with our own scripts for the force constants", "known_error": "In our tests near 300 K, some in PBEsol, crystals that were too anharmonic for this method or had imaginary modes came out at 0.3 to 4 times the measured value."}, "notes": ["An element's sites are numbered in the order in which the structure lists them.", "Wavevectors q are in the reciprocal axes of the conventional cell.", "The values leave out spin–orbit coupling."], "caution": "Some of these results are doubtful; see the notes after them.", "structure": {"cell": {"a": 12.838, "b": 15.713, "c": 4.454}, "sites": [["In", "4g", 0.0257, 0.1852, 0], ["In", "4g", 0.1063, 0.4292, 0], ["In", "4g", 0.1456, 0.0375, 0], ["In", "4g", 0.1554, 0.7145, 0], ["Te", "4g", 0.3525, 0.4241, 0], ["Te", "4g", 0.3598, 0.0961, 0], ["Te", "4g", 0.3628, 0.7758, 0]], "relaxed_in": "r²SCAN+rVV10", "starting_structure": "a measured one from the Crystallography Open Database"}, "values": {"conductivity_W_per_m_K": null}, "ground_state": {"method": "r²SCAN+rVV10", "program": "dft", "energy_above_hull_meV_per_atom": 0, "magnetic_order": "none"}, "notes_on_the_results": {"notes": ["The conductivity isn't settled, since in displacements as large as thermal motion's at 600 K the cubic forces are 33.3% of the harmonic ones, and we trust force constants of the lattice at rest only up to 30%. The fitted force constants give no imaginary phonon.", "Its phonons' widths are on average 9.6% of their frequencies, where we trust this perturbation theory only up to 8%. Without four-phonon scattering, whose calculated rates are unsure once they are so high, the mean width would be 5.0%. The solution itself came to 0.38 W/(m K), as a mean over directions. That and the figures below may be far off, and count as no values. In our tests, crystals that were too anharmonic mostly came out at 0.4 to 0.9 times their measured conductivities, but CuI at 4 times. The force constants were fitted to the forces in 50 randomly displaced supercells, with Born charges found by perturbation theory with r²SCAN.", "By direction, the solution came to 0.36 W/(m K) along a, 0.31 along b and 0.47 along c.", "The heat capacity is 1.28 MJ/(m³ K). In displacements as large as classical thermal motion's, the cubic forces are 33% of the harmonic ones. The strongest bonds set that figure, which says little of a loosely held atom. Over all the modes, most of which carry little heat, the phonons' widths are on average 9.6% of their frequencies, and would be 5.0% without four-phonon scattering. Four-phonon collisions make 27% of the scattering of those that carry the heat.", "Half of the heat is carried by phonons below 18 cm⁻¹, and nine tenths below 54, in a spectrum that reaches 205 and whose widest gap runs from 169 to 201. Half is carried by free paths of over 14 nm, in modes that hold 0.39% of the heat capacity. Half is carried by phonons that are faster than 1.5 km/s, and half by those that live longer than 8.3 ps. These medians follow whichever modes still carry the heat, so more scattering can raise them.", "By frequency, in steps of 10 cm⁻¹ from zero, the shares of the heat are 12, 42, 21, 9, 5, 4 and 2%, with 4% above 70. By branch, counted from the lowest at each wavevector, the first 6 carry 32, 18, 19, 6, 2 and 1%, and the other 78 together 23%.", "These are the 8 modes with the largest shares of the heat on this mesh of 195 wavevectors, each with its number of equivalent wavevectors, its frequency, speed and lifetime, and their joint share: branch 1 at q = (0, 0, 1/13), ×2, 9 cm⁻¹, 1.5 km/s, 59 ps, 4.8%; branch 3 at q = (1/5, 0, 0), ×2, 16 cm⁻¹, 2.8 km/s, 19 ps, 4.6%; branch 3 at q = (0, 0, 1/13), ×2, 18 cm⁻¹, 3.0 km/s, 14 ps, 4.5%; branch 1 at q = (1/5, 0, 0), ×2, 8 cm⁻¹, 1.5 km/s, 60 ps, 4.2%; branch 3 at q = (1/5, 0, 1/13), ×4, 22 cm⁻¹, 2.7 km/s, 9.4 ps, 3.9%; branch 1 at q = (1/5, 0, 1/13), ×4, 14 cm⁻¹, 1.7 km/s, 21 ps, 3.4%; branch 2 at q = (1/5, 0, 0), ×2, 8 cm⁻¹, 1.5 km/s, 38 ps, 2.6%; branch 1 at q = (1/5, 1/3, 1/13), ×8, 13 cm⁻¹, 1.2 km/s, 15 ps, 2.5%. The modes nearest Γ also stand for the longer waves that the mesh misses, so their shares, and those of the lowest frequencies, depend on the mesh. The four-phonon rates are sampled at random, so the lifetime and share of a mode that is scattered mostly that way can be far off.", "It would be 28% higher without four-phonon scattering, the same with one isotope of each element, and the same by relaxation times, which treat every collision as resisting the flow. Tunnelling between modes gives 38% of it, or 0.14 W/(m K), which is left out of the shares of the heat above. Our own correction for the longest sound waves, which phono3py's mesh samples poorly, gives 12% of the conductivity. In grains of 100 nm, whose walls scatter every phonon, it is 0.33 W/(m K), or 87% as much. Of the heat in those grains, tunnelling aside, half is carried below 22 cm⁻¹ and nine tenths below 57, and the lowest three branches carry 62%. With the bulk crystal's tunnelling, the conductivity within such a grain is 0.31 W/(m K) along a, 0.28 along b and 0.41 along c. Tunnelling isn't calculated again for the mean values without four-phonon scattering, with one isotope of each element and in grains, but is held at 0.14 W/(m K).", "By the fitted force constants, the lowest optical mode at Γ is 24 cm⁻¹, moving the atoms mostly along a, with 58% of its kinetic energy on In (27% on In4 and 26% on In1) and 42% on Te (30% on Te3 and 10% on Te2); and the lowest mode of the waves that double the cell, at q = (0, 1/2, 0), is 16 cm⁻¹, moving the atoms mostly along a, with 56% of its kinetic energy on In (17% on In1 and 16% on In4) and 44% on Te (18% on Te3 and 13% on Te2). Under 40 cm⁻¹ the fit can be off by tens of cm⁻¹, and can hide a weak instability.", "At 600 K its phonons are strongly damped. Heat then also shifts their frequencies, which is left out, and can change the value by a third or more.", "A separate calculation of its harmonic spectrum, by frozen waves, found no imaginary mode at its own wavevectors.", "The remaining notes are on the crystal's structure and ground state.", "The ground state's band edges weren't searched for again with spin–orbit coupling, so its gap with that may be too wide.", "In r²SCAN+rVV10, a gap as narrow as this crystal's is often half the real one, or less."]}, "run_times": {"this_property": ["Drawing of randomly displaced supercells: 2 s on 4 vCPUs (AMD EPYC).", "r²SCAN+rVV10 single point, 20 runs: from 4 s (84 atoms, 2×2×2 k-mesh) to 6 s (112 atoms, 12 k-points) on one H100 GPU, summing to 1.7 min.", "r²SCAN+rVV10 single point, 34 runs: from 41 s (84 atoms, 2×2×2 k-mesh) to 4.0 min (140 atoms, 12 k-points) on 16 vCPUs, summing to 67 min.", "r²SCAN DFPT permittivity and Born charges with their ground state (28 atoms, 60 k-points, further k-points of its own for the field's response): 7.4 min on 16 vCPUs (AMD EPYC).", "phono3py and FourPhonon, phonon Boltzmann transport with three-phonon scattering and randomly sampled four-phonon processes, after a fit of force constants to given forces (28 atoms, 195 three-phonon q-points): 6.3 min on 16 vCPUs (Intel Xeon).", "Together these used 21 vCPU-hours and 1.7 min of an H100."]}}